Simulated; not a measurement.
{"formula": "Ag6ZnAl", "space_group": "P-6m2", "property": "electric field gradients and quadrupole couplings", "method": {"name": "r²SCAN", "program": "dft", "known_error": "In our tests on 74 crystals, 83 quadrupole couplings of various elements lay typically 10% from the measured ones, and within 25% four times in five, though small ones can be far off."}, "notes": ["The gradients are for atoms at rest. Vzz is the tensor's principal value of largest size. A coupling is the size of eQVzz/h, for the isotope's tabulated quadrupole moment Q (Stone, IAEA, INDC(NDS)-0833, 2021). A site's number counts its element's sites in the structure's order."], "caution": "Some of these results are doubtful; see the notes after them.", "structure": {"cell": {"a": 5.718, "c": 4.67}, "sites": [["Ag", "3j", 0.4979, 0.5021, 0], ["Ag", "3k", 0.835, 0.165, 0.5], ["Zn", "1a", 0, 0, 0], ["Al", "1d", "1/3", "2/3", 0.5]], "relaxed_in": "r²SCAN", "starting_structure": "a calculated one from the Open Quantum Materials Database"}, "values": {"sites": {"Ag1": {"Vzz_1e21_V_per_m2": 2.76, "asymmetry": 0.68}, "Ag2": {"Vzz_1e21_V_per_m2": -1.6, "asymmetry": 0.36}, "Zn": {"Vzz_1e21_V_per_m2": -1.02, "asymmetry": 0.0, "isotope": "67Zn", "quadrupole_coupling_size_MHz": 3.0, "highest_NQR_line_MHz": 0.901}, "Al": {"Vzz_1e21_V_per_m2": -0.1, "asymmetry": 0.0, "Vzz_axis": "along c", "isotope": "27Al", "quadrupole_coupling_size_MHz": 0.348, "highest_NQR_line_MHz": 0.104}}}, "ground_state": {"method": "r²SCAN", "program": "dft", "energy_above_hull_meV_per_atom": 31, "magnetic_order": "none"}, "notes_on_the_results": {"notes": ["At Al, a coarser mesh of k-points changes the gradient by 16%.", "By Löwdin's projections, Al's p orbital along the axis of Vzz holds 0.99 electrons, and the two across it 0.96 each on average. These counts move charge from anions to cations, so they compare only between sites with like neighbours, and to about 0.03 electron. In our tests an imbalance of under 0.2 electron followed the gradient poorly.", "At Ag1, Ag2 and Zn, a coarser mesh of k-points may change the gradient by up to a quarter, or by 0.04 × 10²¹ V/m² where it is small."]}, "run_times": {"this_property": ["r²SCAN single point with electric field gradients (8 atoms, 3,528 k-points): 16 s on 16 vCPUs (AMD EPYC).", "r²SCAN single point with electric field gradients (8 atoms, 1,694 k-points): 44 s on 4 vCPUs (AMD EPYC).", "r²SCAN single point (8 atoms, 891 k-points): 33 s on 4 vCPUs (AMD EPYC).", "Together these used 9.4 vCPU-minutes."]}}